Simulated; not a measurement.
{"material": "amorphous Sb₃₄Ge₁₅Se₅₁", "nominal_atomic_percent": {"Ge": 15.0, "Sb": 34.0, "Se": 51.0}, "how_its_cells_were_made": "A learned potential (a NEP) cooled 6 melts of about 100 atoms (starting temperature 1200 K) at 0.7 K/ps, under 0.3 GPa, and another, PET-MAD, annealed them. VASP, in r²SCAN+rVV10 without spin, then relaxed each glass's atoms and volume at 0 K. The melts were cooled under a load, which was chosen to bring six trial glasses near their measured densities. So fast a quench leaves more disorder than a real glass has, and the composition may really crystallise or unmix.", "cell": "Number 5 of 6. One cell's values scatter about the glass's.", "atoms_in_the_cell": {"Ge": 15, "Sb": 34, "Se": 51}, "structure": {"method": "A learned potential's quench, last relaxed in r²SCAN+rVV10 by our DFT code.", "cubic_cell_side_angstrom": 14.362, "positions_angstrom": {"Ge": [[11.43, 11.72, 10.98], [2.68, 5.06, 2.96], [13.9, 4.01, 4.45], [10.2, 8.95, 1.76], [1.8, 6.94, 5.63], [9.61, 4.74, 10.28], [13.91, 13.91, 13.64], [6.49, 6.37, 5.25], [4.46, 8.0, 1.6], [4.57, 11.38, 1.69], [8.21, 12.59, 11.49], [4.34, 1.01, 11.89], [1.51, 9.88, 13.73], [8.1, 8.21, 4.83], [0.05, 9.25, 7.52]], "Sb": [[7.74, 1.73, 13.66], [12.58, 1.9, 10.93], [11.55, 5.9, 13.56], [6.05, 4.88, 11.14], [4.09, 8.05, 8.21], [1.96, 7.39, 11.18], [7.93, 10.94, 4.62], [5.16, 14.05, 5.15], [8.67, 0.96, 3.49], [1.27, 1.1, 4.37], [11.04, 9.57, 6.18], [12.44, 9.91, 12.73], [10.49, 0.73, 9.31], [1.53, 0.76, 7.76], [10.79, 1.87, 6.65], [0.55, 10.85, 1.66], [2.37, 11.7, 6.07], [12.42, 13.03, 8.72], [5.57, 0.89, 1.04], [0.16, 7.72, 3.67], [9.9, 12.64, 0.56], [9.29, 7.37, 10.63], [8.79, 6.92, 13.47], [13.31, 4.05, 9.1], [3.69, 4.43, 9.43], [1.32, 3.08, 14.33], [11.74, 5.49, 2.33], [5.82, 10.03, 12.43], [6.33, 9.87, 8.35], [12.82, 0.63, 3.15], [6.75, 3.06, 2.64], [6.46, 2.9, 6.81], [5.01, 11.7, 10.13], [12.17, 7.44, 11.14]], "Se": [[9.27, 10.74, 10.41], [3.59, 8.49, 5.69], [11.65, 2.94, 3.7], [2.84, 9.88, 2.74], [0.14, 14.2, 9.9], [7.75, 3.32, 9.83], [12.3, 7.97, 1.19], [2.67, 2.62, 2.26], [6.26, 9.58, 1.89], [2.41, 4.66, 5.4], [13.48, 1.83, 0.49], [0.41, 10.7, 11.79], [3.94, 1.89, 9.54], [5.22, 3.13, 12.92], [9.86, 0.85, 0.98], [3.01, 13.6, 3.6], [2.0, 4.78, 11.39], [8.01, 4.48, 5.37], [3.68, 11.11, 13.56], [2.02, 1.12, 12.82], [12.47, 12.51, 0.87], [10.31, 13.56, 12.32], [4.71, 2.23, 4.9], [5.11, 6.11, 3.24], [6.86, 13.57, 9.83], [10.95, 4.73, 8.29], [9.44, 7.59, 6.69], [8.98, 7.18, 2.78], [10.5, 10.8, 3.14], [0.54, 6.93, 7.67], [6.85, 13.58, 2.64], [14.21, 9.95, 5.24], [5.91, 6.21, 7.55], [7.86, 0.79, 6.4], [1.43, 7.5, 13.73], [12.25, 9.45, 8.55], [6.96, 12.38, 13.46], [10.73, 3.65, 12.1], [1.7, 10.64, 8.48], [9.32, 11.42, 6.78], [13.45, 2.5, 7.0], [5.68, 10.98, 6.12], [8.24, 3.9, 0.61], [11.58, 14.07, 5.41], [12.58, 6.28, 4.85], [0.3, 13.38, 6.14], [4.54, 7.68, 11.45], [14.36, 5.22, 2.06], [9.35, 9.44, 13.95], [3.7, 13.51, 7.55], [1.45, 13.11, 0.75]]}}, "density": {"method": "The volume that VASP's r²SCAN+rVV10 gave after the learned potential's quench.", "known_error": "It was about 4% under the measured density in 32 chalcogenide glasses and films.", "g_per_cm3": 5.19}, "thermal_conductivity": {"method": "Calculated by the harmonic theory of Allen and Feldman, in r²SCAN+rVV10 without spin, by our plane-wave PAW DFT code. That relaxed the cell's atoms again at its volume, to 0.003 eV/Å, and found its force constants by perturbation theory, at 300 eV and Γ. They were interpolated to 4×4×4 wavevectors, with the long-ranged forces of the Born charges. A mode's diffusivity sums its couplings to the others by the heat flux, and we gave that sum's delta function a Gaussian's standard deviation of 0.36 meV, which is four spacings of the lower half of the modes. The modes have Bose–Einstein statistics, and the structure is frozen at every temperature. Anharmonicity, the long free paths of sound waves, any electrons' heat and a film's interfaces are left out.", "known_error": "It usually reads low, and it failed its check on changes. For about 35 chalcogenide glasses and films at room temperature, it gave a median of about 0.75 of the measured value, and 0.6 to 1.15 for eight in ten. Most bulk selenides read about 0.7, as did Ge₂Sb₂Te₅, the best-measured film, while one laboratory's films and two Te-rich glasses mostly read high. It followed the changes among bulk Ge–Ga–Se glasses, but among like tellurides it did worse than assuming none. Other temperatures are unchecked, and many such glasses soften or crystallise below 600 K.", "at_300_k_w_per_m_k": 0.167, "along_x_y_and_z_at_300_k_w_per_m_k": [0.172, 0.167, 0.163], "by_temperature_w_per_m_k": {"100 K": 0.151, "150 K": 0.16, "200 K": 0.164, "250 K": 0.166, "300 K": 0.167, "400 K": 0.168, "500 K": 0.169, "600 K": 0.169}}, "dielectric_response": {"method": "Perturbation theory in r²SCAN+rVV10 by our DFT code, on one shifted k-point, with the ions' part from the harmonic modes at Γ. One soft mode can dominate that part in a cell.", "known_error": "These weren't checked against measurements, and defect levels in a quenched cell's gap can inflate them. In 99 chalcogenide cells the electronic constant was a median 6% above that of a method in VASP, and the static one 9%. In this cell, the program warned that the k-points may be too few for this response.", "electronic_dielectric_constant": 12.6, "static_dielectric_constant": 30.7, "mean_born_charges_e": {"Ge": 2.28, "Sb": 2.34, "Se": -2.23}}, "run_times": ["r²SCAN+rVV10 relaxation, perturbation theory with a field and Allen–Feldman sums in our DFT code (100 atoms): 1,003 s on 16 vCPUs (AMD EPYC)."]}